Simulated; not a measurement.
{"formula": "C14H8N2S2", "space_group": "P2_1/c", "property": "refractive index and optical absorption", "method": {"name": "r²SCAN+rVV10 by independent particles, moved to HSE06's gap, without excitons, local fields, phonons or spin–orbit coupling", "program": "dft", "known_error": "In our tests on three crystals of molecules or rare-gas atoms the refractive index was 6 to 9% too high, partly because their relaxed cells are denser than the measured ones."}, "notes": ["Local fields, which are strong in a molecule or a molecular ion, would lower the index most along its bonds, and can halve the birefringence.", "The onsets rest on HSE06's gap, which is too narrow in such crystals, and leave out excitons, which lower a real edge and so take back much of that error, or reverse it. In our two tests, that gap lay 0.3 and 0.4 eV above the measured edge of absorption.", "The remaining notes are on the crystal's structure and ground state.", "In a crystal of molecules, the gap in r²SCAN+rVV10 was typically 35 to 45% narrower than by G₀W₀ in our tests."], "values": {"refractive_index_at_long_wavelengths": 2.07, "electronic_permittivity": 4.29, "refractive_index_at_589_nm": 2.24, "refractive_index_at_589_nm_by_polarisation": {"at 31° from a": 2.09, "at 10° from c": 2.19, "along b": 2.44}, "birefringence_at_long_wavelengths": 0.259, "birefringence_at_589_nm": 0.345, "abbe_number": 6.1, "onset_of_direct_absorption_at_1_per_μm_eV": 2.88, "onset_above_band_gap_eV": 0.01, "onset_of_direct_absorption_at_10_per_μm_eV": 3.02, "direct_absorption_at_589_nm_per_μm": 0, "efficiency_of_an_ideal_solar_cell_0.5_μm_thick_by_direct_absorption_percent": 6.0}, "structure": {"cell": {"a": 8.757, "b": 5.952, "c": 11.359, "beta": 110.7}, "sites": [["C", "4e", 0.0506, 0.0952, 0.0274], ["C", "4e", 0.1992, 0.1049, 0.6647], ["C", "4e", 0.2124, 0.1158, 0.544], ["C", "4e", 0.2789, 0.5612, 0.2508], ["C", "4e", 0.3063, 0.5438, 0.0097], ["C", "4e", 0.3717, 0.7172, 0.2148], ["C", "4e", 0.3848, 0.7089, 0.0953], ["H", "4e", 0.2678, 0.5671, 0.3427], ["H", "4e", 0.315, 0.5346, 0.9171], ["H", "4e", 0.4359, 0.6519, 0.7798], ["H", "4e", 0.4588, 0.6664, 0.5707], ["N", "4e", 0.128, 0.212, 0.969], ["S", "4e", 0.0748, 0.1801, 0.1801]], "relaxed_in": "r²SCAN+rVV10", "starting_structure": "a measured one from the Crystallography Open Database"}, "ground_state": {"method": "r²SCAN+rVV10", "program": "dft", "energy_above_hull_meV_per_atom": 213, "magnetic_order": "none"}, "notes_on_the_results": {"notes": ["Every transition is moved up by 0.60 eV, which makes the least direct gap 2.87 eV, as in HSE06. That is also its band gap.", "The transition across r²SCAN+rVV10's least direct gap, at Γ, is weak: its Kane energy 2|p|²/m is 0.69 eV, as a mean over polarisations. The first transition at that point whose mean Kane energy is 1 eV or more lies 0.35 eV higher.", "Some polarisation reaches 1 per μm at 2.87 eV, and at 3.29 eV all of them do, a spread of 0.42 eV. The first polarisation lies at 39° from a and the last at 22° from c, 87° apart.", "Up to 10 eV, the mean ε₂, smoothed by 0.1 eV, has peaks of 6.7 at 3.6 eV, 4.3 at 5.2 eV, 2.6 at 7.2 eV and 2.0 at 8.8 eV.", "Sunlight (AM1.5G) offers 2.6 mA/cm² above the band gap of 2.87 eV, of which a film 500 nm thick on a mirror, with no reflection at its front, absorbs 2.5. With only the radiative loss of a perfect absorber with that gap, a film's efficiency would be 6.0%."]}, "run_times": {"this_property": ["HSE06 single point with band energies (52 atoms, 24 k-points, bands at 4 k-points): 34 s on 32 vCPUs (Intel Xeon).", "r²SCAN+rVV10 single point with independent-particle optics (52 atoms, 36 k-points, 18-point k-mesh for the optics, 217 bands, k·p interpolation between the k-points): 22 s on 16 vCPUs (AMD EPYC).", "r²SCAN+rVV10 single point with independent-particle optics (52 atoms, 36 k-points, 1 k-point for the optics, 69 empty bands): 20 s on 16 vCPUs (AMD EPYC).", "Together these used 29 vCPU-minutes."]}}